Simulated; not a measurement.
{"material": "ZrSSe on PtSe₂", "family": "stacked monolayers of transition-metal dichalcogenides", "design": {"first": "PtSe2", "second": "ZrSSe"}, "what": "The band offsets of one monolayer on another. The barrier for an electron is the second sheet's conduction edge less the first's, and for a hole the first's valence edge less the second's. Where a sheet's two faces are of different elements, the one named last faces the other sheet. A polar sheet's free structure may be given either way up. No sheet's stability was tested. Structures are Cartesian, in Å.", "method": "Each free sheet is relaxed in r²SCAN+rVV10 within its structure type, after a rough relaxation in PBEsol. Its band edges against the vacuum are HSE06's, with r²SCAN's shift by spin–orbit coupling. A slightly strained common cell, relaxed in r²SCAN+rVV10, adds the dipole that joining makes. It stands for a twisted or incommensurate stack, on which the spacing and binding depend. The sheets' mixing of states and screening of each other are left out, as are excitons, and an alloy is one ordered cell. All is in VASP, without spin polarisation.", "check_against_measurements": {"summary": "Five measured barriers for electrons, all between dichalcogenides of Mo, W or Pt, were missed by 0.07 eV on average, and the difference between two that share a sheet by 0.13 eV, against 0.29 for predicting no change. Three are differences of excitons' energies that neglect their binding, so are probably too small (Baranowski 2017, Catanzaro 2023, Zhao 2024), one is converted from a valence offset (Li 2021, with Goryca 2019's gaps), and the only one from tunnelling spectra was missed by 0.26 eV (Zhang 2025). No polar sheet, no sheet of Zr, Hf or Pd, and no gap or binding energy was checked.", "properties": {"barrier for electrons": {"bar": "missed, with only five measured junctions and four independent changes, where it asks for six of each (their error in a change was 0.13 eV, against 0.29 for predicting none)", "least_change_taken_as_resolved": "0.3 eV"}}, "failed": {"barrier for holes": "an error in a change of 1.12 eV, against a bar of 0.35 and 1.07 for predicting no change, mostly through three doubtful measurements among nine"}}, "first": {"name": "PtSe2", "formula": "PtSe2", "structure_type": "octahedra, like CdI₂", "edges_against_the_facing_vacuum_eV": {"r2SCAN": {"valence": -5.928, "conduction": -4.34}, "HSE06": {"valence": -6.099, "conduction": -4.167}, "HSE06_with_spin_orbit_shift": {"valence": -5.895, "conduction": -4.154}}, "edges_in_this_cell's_zone": ["Γ", "0.49 Å⁻¹ from Γ"], "gap_eV": 1.741, "least_direct_gap_eV": 2.075, "vacuum_rise_from_far_to_facing_side_eV": 0.0, "before_relaxing": {"symbols": ["Se", "Pt", "Se"], "cell": [[3.6608, 0.0, 0.0], [-1.8304, 3.170346, 0.0], [0.0, 0.0, 16.888908]], "positions": [[-0.0, 2.113564, 7.0], [0.0, 0.0, 8.444454], [1.8304, 1.056782, 9.888908]]}, "relaxed": {"symbols": ["Se", "Pt", "Se"], "cell": [[3.688999, 0.0, 0.0], [-1.844499, 3.194767, 0.0], [0.0, 0.0, 16.65252]], "positions": [[-0.0, 2.129845, 7.0], [-0.0, 0.0, 8.32626], [1.844499, 1.064922, 9.65252]]}}, "second": {"name": "ZrSSe", "formula": "ZrSeS", "structure_type": "octahedra, like CdI₂", "edges_against_the_facing_vacuum_eV": {"r2SCAN": {"valence": -6.253, "conduction": -5.174}, "HSE06": {"valence": -6.505, "conduction": -5.016}, "HSE06_with_spin_orbit_shift": {"valence": -6.389, "conduction": -5.012}}, "edges_in_this_cell's_zone": ["Γ", "M"], "gap_eV": 1.376, "least_direct_gap_eV": 1.981, "vacuum_rise_from_far_to_facing_side_eV": 0.084, "before_relaxing": {"symbols": ["S", "Zr", "Se"], "cell": [[3.6751, 0.0, 0.0], [-1.83755, 3.18273, 0.0], [0.0, 0.0, 17.151943]], "positions": [[-0.0, 2.12182, 7.0], [0.0, 0.0, 8.450097], [1.83755, 1.06091, 10.151943]]}, "relaxed": {"symbols": ["S", "Zr", "Se"], "cell": [[3.73564, 0.0, 0.0], [-1.86782, 3.235159, 0.0], [0.0, 0.0, 17.006284]], "positions": [[-0.0, 2.156773, 7.0], [-0.0, 0.0, 8.38677], [1.86782, 1.078386, 10.006284]]}}, "alignment": "type II, with electrons in ZrSSe and holes in PtSe₂, 0.96 eV apart", "barriers_from_first_into_second_eV": {"electron": -0.781, "hole": 0.416}, "stack": {"principal_strains": [[0.0063, 0.0063], [-0.0062, -0.0062]], "spacing_A": 3.391, "rigid_binding_meV_per_A2": 14.65, "rise_of_second_sheet_by_the_dipole_eV": 0.077, "before_relaxing": {"symbols": ["Se", "Pt", "Se", "Se", "Pt", "Se", "Se", "Pt", "Se", "Se", "Pt", "Se", "Se", "Pt", "Se", "Se", "Pt", "Se", "Se", "Pt", "Se", "S", "Zr", "Se", "S", "Zr", "Se", "S", "Zr", "Se", "S", "Zr", "Se", "S", "Zr", "Se", "S", "Zr", "Se", "S", "Zr", "Se"], "cell": [[9.822068, 0.0, 0.0], [-4.911035, 8.50616, 0.0], [0.0, 0.0, 22.934804]], "positions": [[4.209457, 0.81011, 7.0], [6.314187, 1.215166, 8.32626], [4.911034, 2.835386, 9.65252], [3.507881, 4.455607, 7.0], [5.61261, 4.860663, 8.32626], [4.209458, 6.480883, 9.65252], [0.701576, 2.025276, 7.0], [2.806305, 2.430331, 8.32626], [1.403153, 4.050552, 9.65252], [2.806304, 8.101105, 7.0], [0.0, 0.0, 8.32626], [8.418916, 1.62022, 9.65252], [-1e-06, 5.670773, 7.0], [2.104728, 6.075829, 8.32626], [0.701576, 7.696049, 9.65252], [7.015762, 3.240442, 7.0], [-0.701577, 3.645497, 8.32626], [-2.104729, 5.265718, 9.65252], [-3.507882, 6.885939, 7.0], [-1.403153, 7.290994, 8.32626], [2.104729, 0.405055, 9.65252], [5.92261, 0.98011, 15.934804], [7.325763, 2.600331, 14.548034], [5.221034, 3.005387, 12.92852], [3.116305, 3.410442, 15.934804], [4.519457, 5.030663, 14.548034], [2.414729, 5.435718, 12.92852], [-2.496306, 8.271105, 15.934804], [3.817881, 1.385166, 14.548034], [1.713153, 1.790221, 12.92852], [0.309999, 5.840773, 15.934804], [1.713152, 7.460994, 14.548034], [-0.391577, 7.86605, 12.92852], [-0.391577, 2.195276, 15.934804], [1.011576, 3.815497, 14.548034], [-1.093153, 4.220553, 12.92852], [3.817881, 7.055939, 15.934804], [0.31, 0.17, 14.548034], [8.02734, 0.575055, 12.92852], [6.624186, 4.625607, 15.934804], [-1.794729, 6.245829, 14.548034], [5.92261, 6.650884, 12.92852]]}, "relaxed": {"symbols": ["Se", "Pt", "Se", "Se", "Pt", "Se", "Se", "Pt", "Se", "Se", "Pt", "Se", "Se", "Pt", "Se", "Se", "Pt", "Se", "Se", "Pt", "Se", "S", "Zr", "Se", "S", "Zr", "Se", "S", "Zr", "Se", "S", "Zr", "Se", "S", "Zr", "Se", "S", "Zr", "Se", "S", "Zr", "Se"], "cell": [[9.822068, 0.0, 0.0], [-4.911035, 8.50616, 0.0], [0.0, 0.0, 23.046779]], "positions": [[4.209756, 0.810353, 7.001831], [6.315312, 1.214886, 8.315123], [4.907582, 2.834109, 9.616422], [3.508114, 4.454423, 7.001166], [5.612325, 4.862139, 8.316356], [4.205653, 6.481667, 9.633706], [0.700295, 2.025252, 7.001281], [2.804854, 2.429552, 8.315539], [1.40091, 4.04967, 9.632797], [2.806525, 8.100636, 7.001781], [0.000243, -0.000499, 8.317792], [8.422289, 1.627015, 9.627655], [0.000539, 5.671368, 7.0], [2.105079, 6.075735, 8.315779], [0.706987, 7.693508, 9.626917], [7.015557, 3.24104, 7.001539], [-0.700847, 3.64601, 8.315416], [-2.106047, 5.26762, 9.631162], [-3.507491, 6.886156, 7.002456], [-1.403492, 7.290513, 8.31638], [2.106643, 0.400465, 9.632039], [5.921913, 0.980423, 16.045328], [7.324937, 2.601126, 14.648084], [5.223875, 3.006785, 13.034069], [3.115957, 3.409689, 16.046416], [4.519641, 5.030226, 14.646506], [2.415451, 5.437463, 13.014637], [-2.497611, 8.27106, 16.046201], [3.818229, 1.384609, 14.64806], [1.71189, 1.793901, 13.017122], [0.310204, 5.841195, 16.045998], [1.714353, 7.461243, 14.648486], [-0.396785, 7.867348, 13.022924], [-0.392037, 2.194264, 16.046779], [1.01099, 3.815892, 14.651014], [-1.090808, 4.217538, 13.01676], [3.818799, 7.053974, 16.045322], [0.309643, 0.169657, 14.645922], [8.026156, 0.569665, 13.021223], [6.624426, 4.628314, 16.046427], [-1.794528, 6.245979, 14.648379], [5.925188, 6.651226, 13.01293]]}}, "run_times": ["r²SCAN+rVV10 relaxation of a free sheet in VASP, on 9×9 k-points, 2 runs (3 atoms): 258 to 398 s each on 16 vCPUs (AMD EPYC, Intel Xeon).", "r²SCAN and HSE06 bands of a free sheet in VASP, on 12×12 k-points, 2 runs (3 atoms): 101 to 125 s each on 16 vCPUs (AMD EPYC, Intel Xeon).", "r²SCAN bands of a free sheet with spin–orbit coupling in VASP, on 24×24 k-points, 2 runs (3 atoms): 111 to 272 s each on 16 vCPUs (AMD EPYC).", "r²SCAN+rVV10 search for the stack's spacing in VASP, on 3×3 k-points (42 atoms): 1,342 s on 16 vCPUs (AMD EPYC).", "r²SCAN+rVV10 relaxation of the stack in VASP, on 3×3 k-points (42 atoms): 1,183 s on 16 vCPUs (AMD EPYC).", "r²SCAN+rVV10 energy and dipole of the stack in VASP, on 3×3 k-points (42 atoms): 823 s on 16 vCPUs (AMD EPYC).", "r²SCAN+rVV10 energy and dipole of the stack's lower sheet in VASP, on 3×3 k-points (21 atoms): 357 s on 16 vCPUs (Intel Xeon).", "r²SCAN+rVV10 energy and dipole of the stack's upper sheet in VASP, on 3×3 k-points (21 atoms): 444 s on 16 vCPUs (AMD EPYC)."]}